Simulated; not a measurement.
{"material": "amorphous Mg₀.₈Zn₀.₂O₀.₇₃N₀.₁₈ on GaN", "family": "amorphous insulators on GaN and silicon carbide", "design": {"channel": "GaN", "host": "Mg", "guest": "Zn", "share": 0.2, "nitrogen": 0.2}, "what": "one periodic stack of amorphous Mg₀.₈Zn₀.₂O₀.₇₃N₀.₁₈ and GaN(0001), with two interfaces", "formula": "Ga120Mg63Zn16H18N136O64", "method": "Quenched from the melt with the learned potential PET-MAD, and partly relaxed in r²SCAN with the channel's inner planes held. The barriers use this stack's line-up, HSE06 edges for the channel, and dielectric-dependent PBE0 edges for the vibrating glass. The channel is two mirrored halves, whose backs are capped with hydrogen and face each other across a gap.", "check_against_measurements": {"summary": "Barriers for holes were compared with 18 photoemission values from three groups, mostly of simple oxides on GaN. A change of insulator within one group's values was 0.63 eV off, against 1.03 eV for predicting no change, but among the metal oxides alone it was hardly better than predicting no change. Barriers for electrons failed the same check (1.6 eV off, no better than no change), and oxynitrides, the interface's own dipole and the other properties are unchecked.", "properties": {"barrier for holes": {"bar": "missed, with an error in a change of 0.63 eV, where 0.5 was allowed and predicting no change gives 1.03", "least_change_taken_as_resolved": "0.65 eV"}}, "failed": {"barrier for electrons": "an error in a change of 1.63 eV, against a bar of 0.50 and 1.60 for predicting no change"}}, "caveats": ["The hybrid's gaps of these glasses can miss those of real films by about 2 eV either way. Silica's is 9.9 eV against a measured 8.9 (Afanas'ev and Stesmans, 2000), and MgO's barriers on GaN are 2.3 eV for holes and 0.1 for electrons, against a measured 1.2 and 2.8 (Supardan and colleagues, 2019)."], "why_null": "On GaN, this method put the conduction edge about 3 eV too low for MgO, and 1.5 eV too high for an oxide of Al and Ti, so it gives no barrier for electrons for insulators like those.", "caution": "Some of these results are doubtful; see the notes after them.", "against_photoemission": "This very pair wasn't compared. In the check's MgO on GaN, the insulator's conduction edge over the channel's valence edge is 2.91 eV below one group's measured value, and the barrier for holes is 1.12 eV above one group's measured value. Nitrogen moves the valence edge, and this design may miss by another amount.", "quench_ps": 13.8, "barriers_ev": {"electrons": null, "holes": 0.123}, "r2scan_gap_at_one_k_point_ev": 1.25, "largest_force_left_ev_angstrom": 0.104, "structure_from_learned_potential": {"lattice_angstrom": [[9.567, 5.524, 0.0], [-9.567, 5.524, 0.0], [0.0, 0.0, 49.356]], "sites_fractional": [["Ga", 0.9971, 0.4999, 0.5678], ["Ga", 0.166, 0.8314, 0.567], ["Ga", 0.0, 0.9963, 0.5671], ["Ga", 0.1672, 0.3344, 0.5691], ["Ga", 0.3312, 0.6659, 0.5672], ["Ga", 0.3325, 0.1661, 0.5674], ["Ga", 0.4976, 0.4978, 0.5693], ["Ga", 0.6649, 0.8301, 0.5663], ["Ga", 0.5047, 0.9993, 0.5702], ["Ga", 0.6684, 0.3298, 0.5697], ["Ga", 0.8303, 0.6635, 0.5675], ["Ga", 0.8338, 0.1631, 0.5712], ["N", 0.1639, 0.6647, 0.5548], ["N", 0.3348, 0.9997, 0.5558], ["N", 0.166, 0.1672, 0.5557], ["N", 0.3326, 0.4981, 0.5555], ["N", 0.4984, 0.8322, 0.5548], ["N", 0.5011, 0.3323, 0.5564], ["N", 0.6629, 0.6613, 0.5549], ["N", 0.8342, 0.9987, 0.5553], ["N", 0.6692, 0.1652, 0.556], ["N", 0.8303, 0.4967, 0.5552], ["N", 0.9989, 0.83, 0.5548], ["N", 0.0, 0.3326, 0.5563], ["Ga", 0.1661, 0.6661, 0.5154], ["Ga", 0.3344, 0.0001, 0.516], ["Ga", 0.1667, 0.1672, 0.5158], ["Ga", 0.3334, 0.4995, 0.5159], ["Ga", 0.4997, 0.8338, 0.5156], ["Ga", 0.501, 0.3338, 0.5163], ["Ga", 0.6659, 0.6657, 0.5156], ["Ga", 0.8334, 0.0008, 0.5159], ["Ga", 0.6673, 0.1664, 0.5166], ["Ga", 0.8327, 0.4991, 0.5158], ["Ga", 0.9998, 0.8328, 0.5154], ["Ga", 0.9995, 0.3326, 0.5164], ["N", 0.0, 0.5, 0.5029], ["N", 0.1667, 0.8333, 0.5029], ["N", 0.0, 0.0, 0.5029], ["N", 0.1667, 0.3333, 0.5029], ["N", 0.3333, 0.6667, 0.5029], ["N", 0.3333, 0.1667, 0.5029], ["N", 0.5, 0.5, 0.5029], ["N", 0.6667, 0.8333, 0.5029], ["N", 0.5, 0.0, 0.5029], ["N", 0.6667, 0.3333, 0.5029], ["N", 0.8333, 0.6667, 0.5029], ["N", 0.8333, 0.1667, 0.5029], ["Ga", 0.0, 0.5, 0.4632], ["Ga", 0.1667, 0.8333, 0.4632], ["Ga", 0.0, 0.0, 0.4632], ["Ga", 0.1667, 0.3333, 0.4632], ["Ga", 0.3333, 0.6667, 0.4632], ["Ga", 0.3333, 0.1667, 0.4632], ["Ga", 0.5, 0.5, 0.4632], ["Ga", 0.6667, 0.8333, 0.4632], ["Ga", 0.5, 0.0, 0.4632], ["Ga", 0.6667, 0.3333, 0.4632], ["Ga", 0.8333, 0.6667, 0.4632], ["Ga", 0.8333, 0.1667, 0.4632], ["N", 0.1667, 0.6667, 0.4503], ["N", 0.3333, 1.0, 0.4503], ["N", 0.1667, 0.1667, 0.4503], ["N", 0.3333, 0.5, 0.4503], ["N", 0.5, 0.8333, 0.4503], ["N", 0.5, 0.3333, 0.4503], ["N", 0.6667, 0.6667, 0.4503], ["N", 0.8333, 1.0, 0.4503], ["N", 0.6667, 0.1667, 0.4503], ["N", 0.8333, 0.5, 0.4503], ["N", 0.0, 0.8333, 0.4503], ["N", 1.0, 0.3333, 0.4503], ["Ga", 0.1667, 0.6667, 0.4106], ["Ga", 0.3333, 1.0, 0.4106], ["Ga", 0.1667, 0.1667, 0.4106], ["Ga", 0.3333, 0.5, 0.4106], ["Ga", 0.5, 0.8333, 0.4106], ["Ga", 0.5, 0.3333, 0.4106], ["Ga", 0.6667, 0.6667, 0.4106], ["Ga", 0.8333, 1.0, 0.4106], ["Ga", 0.6667, 0.1667, 0.4106], ["Ga", 0.8333, 0.5, 0.4106], ["Ga", 0.0, 0.8333, 0.4106], ["Ga", 1.0, 0.3333, 0.4106], ["N", 0.0, 0.5, 0.3976], ["N", 0.1667, 0.8333, 0.3976], ["N", 0.0, 0.0, 0.3976], ["N", 0.1667, 0.3333, 0.3976], ["N", 0.3333, 0.6667, 0.3976], ["N", 0.3333, 0.1667, 0.3976], ["N", 0.5, 0.5, 0.3976], ["N", 0.6667, 0.8333, 0.3976], ["N", 0.5, 0.0, 0.3976], ["N", 0.6667, 0.3333, 0.3976], ["N", 0.8333, 0.6667, 0.3976], ["N", 0.8333, 0.1667, 0.3976], ["Ga", 0.0, 0.5, 0.358], ["Ga", 0.1667, 0.8333, 0.358], ["Ga", 0.0, 0.0, 0.358], ["Ga", 0.1667, 0.3333, 0.358], ["Ga", 0.3333, 0.6667, 0.358], ["Ga", 0.3333, 0.1667, 0.358], ["Ga", 0.5, 0.5, 0.358], ["Ga", 0.6667, 0.8333, 0.358], ["Ga", 0.5, 0.0, 0.358], ["Ga", 0.6667, 0.3333, 0.358], ["Ga", 0.8333, 0.6667, 0.358], ["Ga", 0.8333, 0.1667, 0.358], ["N", 0.1667, 0.6667, 0.345], ["N", 0.3333, 1.0, 0.345], ["N", 0.1667, 0.1667, 0.345], ["N", 0.3333, 0.5, 0.345], ["N", 0.5, 0.8333, 0.345], ["N", 0.5, 0.3333, 0.345], ["N", 0.6667, 0.6667, 0.345], ["N", 0.8333, 1.0, 0.345], ["N", 0.6667, 0.1667, 0.345], ["N", 0.8333, 0.5, 0.345], ["N", 0.0, 0.8333, 0.345], ["N", 1.0, 0.3333, 0.345], ["H", 0.3333, 1.0, 0.3244], ["H", 0.1667, 0.1667, 0.3244], ["H", 0.3333, 0.5, 0.3244], ["H", 0.5, 0.8333, 0.3244], ["H", 0.6667, 0.6667, 0.3244], ["H", 0.6667, 0.1667, 0.3244], ["H", 0.8333, 0.5, 0.3244], ["H", 0.0, 0.8333, 0.3244], ["H", 1.0, 0.3333, 0.3244], ["Ga", 0.9998, 0.5027, 0.9999], ["Ga", 0.1616, 0.8309, 0.0009], ["Ga", 0.9976, 0.9994, 0.9975], ["Ga", 0.1683, 0.3329, 0.0058], ["Ga", 0.3332, 0.6673, 0.9973], ["Ga", 0.3318, 0.162, 0.9983], ["Ga", 0.4989, 0.4977, 0.9987], ["Ga", 0.6678, 0.8315, 0.0003], ["Ga", 0.4956, 0.9976, 0.0023], ["Ga", 0.6635, 0.3287, 0.9999], ["Ga", 0.8303, 0.6654, 0.0], ["Ga", 0.8304, 0.1632, 0.9994], ["N", 0.1657, 0.6654, 0.0129], ["N", 0.328, 0.9963, 0.0139], ["N", 0.1637, 0.1633, 0.0125], ["N", 0.3325, 0.501, 0.0132], ["N", 0.4998, 0.8307, 0.0131], ["N", 0.4984, 0.3296, 0.0131], ["N", 0.665, 0.6646, 0.0133], ["N", 0.8346, 0.0008, 0.0125], ["N", 0.6674, 0.1654, 0.0132], ["N", 0.8312, 0.4975, 0.0124], ["N", 0.996, 0.8343, 0.0126], ["N", 0.9986, 0.3327, 0.0118], ["Ga", 0.1675, 0.6669, 0.0524], ["Ga", 0.3325, 0.9998, 0.053], ["Ga", 0.1665, 0.1642, 0.0529], ["Ga", 0.3354, 0.5023, 0.053], ["Ga", 0.4999, 0.8324, 0.0525], ["Ga", 0.4997, 0.3329, 0.0522], ["Ga", 0.6664, 0.6663, 0.0526], ["Ga", 0.8338, 0.9998, 0.0522], ["Ga", 0.6668, 0.1669, 0.0528], ["Ga", 0.8326, 0.4998, 0.0524], ["Ga", 0.9994, 0.8336, 0.0524], ["Ga", 0.9986, 0.3334, 0.053], ["N", 0.0, 0.5, 0.0656], ["N", 0.1667, 0.8333, 0.0656], ["N", 0.0, 0.0, 0.0656], ["N", 0.1667, 0.3333, 0.0656], ["N", 0.3333, 0.6667, 0.0656], ["N", 0.3333, 0.1667, 0.0656], ["N", 0.5, 0.5, 0.0656], ["N", 0.6667, 0.8333, 0.0656], ["N", 0.5, 0.0, 0.0656], ["N", 0.6667, 0.3333, 0.0656], ["N", 0.8333, 0.6667, 0.0656], ["N", 0.8333, 0.1667, 0.0656], ["Ga", 0.0, 0.5, 0.1052], ["Ga", 0.1667, 0.8333, 0.1052], ["Ga", 0.0, 0.0, 0.1052], ["Ga", 0.1667, 0.3333, 0.1052], ["Ga", 0.3333, 0.6667, 0.1052], ["Ga", 0.3333, 0.1667, 0.1052], ["Ga", 0.5, 0.5, 0.1052], ["Ga", 0.6667, 0.8333, 0.1052], ["Ga", 0.5, 0.0, 0.1052], ["Ga", 0.6667, 0.3333, 0.1052], ["Ga", 0.8333, 0.6667, 0.1052], ["Ga", 0.8333, 0.1667, 0.1052], ["N", 0.1667, 0.6667, 0.1182], ["N", 0.3333, 1.0, 0.1182], ["N", 0.1667, 0.1667, 0.1182], ["N", 0.3333, 0.5, 0.1182], ["N", 0.5, 0.8333, 0.1182], ["N", 0.5, 0.3333, 0.1182], ["N", 0.6667, 0.6667, 0.1182], ["N", 0.8333, 1.0, 0.1182], ["N", 0.6667, 0.1667, 0.1182], ["N", 0.8333, 0.5, 0.1182], ["N", 0.0, 0.8333, 0.1182], ["N", 1.0, 0.3333, 0.1182], ["Ga", 0.1667, 0.6667, 0.1579], ["Ga", 0.3333, 1.0, 0.1579], ["Ga", 0.1667, 0.1667, 0.1579], ["Ga", 0.3333, 0.5, 0.1579], ["Ga", 0.5, 0.8333, 0.1579], ["Ga", 0.5, 0.3333, 0.1579], ["Ga", 0.6667, 0.6667, 0.1579], ["Ga", 0.8333, 1.0, 0.1579], ["Ga", 0.6667, 0.1667, 0.1579], ["Ga", 0.8333, 0.5, 0.1579], ["Ga", 0.0, 0.8333, 0.1579], ["Ga", 1.0, 0.3333, 0.1579], ["N", 0.0, 0.5, 0.1708], ["N", 0.1667, 0.8333, 0.1708], ["N", 0.0, 0.0, 0.1708], ["N", 0.1667, 0.3333, 0.1708], ["N", 0.3333, 0.6667, 0.1708], ["N", 0.3333, 0.1667, 0.1708], ["N", 0.5, 0.5, 0.1708], ["N", 0.6667, 0.8333, 0.1708], ["N", 0.5, 0.0, 0.1708], ["N", 0.6667, 0.3333, 0.1708], ["N", 0.8333, 0.6667, 0.1708], ["N", 0.8333, 0.1667, 0.1708], ["Ga", 0.0, 0.5, 0.2105], ["Ga", 0.1667, 0.8333, 0.2105], ["Ga", 0.0, 0.0, 0.2105], ["Ga", 0.1667, 0.3333, 0.2105], ["Ga", 0.3333, 0.6667, 0.2105], ["Ga", 0.3333, 0.1667, 0.2105], ["Ga", 0.5, 0.5, 0.2105], ["Ga", 0.6667, 0.8333, 0.2105], ["Ga", 0.5, 0.0, 0.2105], ["Ga", 0.6667, 0.3333, 0.2105], ["Ga", 0.8333, 0.6667, 0.2105], ["Ga", 0.8333, 0.1667, 0.2105], ["N", 0.1667, 0.6667, 0.2235], ["N", 0.3333, 1.0, 0.2235], ["N", 0.1667, 0.1667, 0.2235], ["N", 0.3333, 0.5, 0.2235], ["N", 0.5, 0.8333, 0.2235], ["N", 0.5, 0.3333, 0.2235], ["N", 0.6667, 0.6667, 0.2235], ["N", 0.8333, 1.0, 0.2235], ["N", 0.6667, 0.1667, 0.2235], ["N", 0.8333, 0.5, 0.2235], ["N", 0.0, 0.8333, 0.2235], ["N", 1.0, 0.3333, 0.2235], ["H", 0.3333, 1.0, 0.2441], ["H", 0.1667, 0.1667, 0.2441], ["H", 0.3333, 0.5, 0.2441], ["H", 0.5, 0.8333, 0.2441], ["H", 0.6667, 0.6667, 0.2441], ["H", 0.6667, 0.1667, 0.2441], ["H", 0.8333, 0.5, 0.2441], ["H", 0.0, 0.8333, 0.2441], ["H", 1.0, 0.3333, 0.2441], ["O", 0.7256, 0.8419, 0.7028], ["O", 0.6551, 0.0583, 0.6644], ["O", 0.9928, 0.5047, 0.6059], ["Mg", 0.8316, 0.506, 0.6275], ["N", 0.9183, 0.7469, 0.7626], ["O", 0.2967, 0.8952, 0.9122], ["O", 0.1243, 0.1195, 0.6619], ["Mg", 0.1547, 0.6637, 0.6236], ["Zn", 0.863, 0.8751, 0.7824], ["Mg", 0.0235, 0.4943, 0.6776], ["Zn", 0.0245, 0.8425, 0.8323], ["O", 0.3193, 0.6624, 0.6044], ["O", 0.5359, 0.5482, 0.7499], ["Mg", 0.563, 0.2882, 0.7955], ["Mg", 0.3211, 0.9787, 0.9483], ["Mg", 0.1701, 0.1927, 0.7379], ["O", 0.3234, 0.5972, 0.7786], ["O", 0.17, 0.9404, 0.8597], ["Mg", 0.9413, 0.6077, 0.7365], ["Zn", 0.5019, 0.3251, 0.6213], ["O", 0.861, 0.9953, 0.9009], ["Mg", 0.8235, 0.4941, 0.9466], ["Mg", 0.3347, 0.9763, 0.8343], ["Mg", 0.1175, 0.7854, 0.6859], ["Mg", 0.5056, 0.0822, 0.6809], ["Mg", 0.1574, 0.1593, 0.6218], ["O", 0.9951, 0.0016, 0.9591], ["Mg", 0.2281, 0.1265, 0.7925], ["Mg", 0.7873, 0.2196, 0.6866], ["Zn", 0.1479, 0.2981, 0.6731], ["O", 0.6807, 0.1715, 0.7815], ["Mg", 0.4704, 0.9258, 0.895], ["N", 0.6685, 0.6634, 0.9064], ["O", 0.0085, 0.9891, 0.6052], ["Mg", 0.8271, 0.6453, 0.8925], ["O", 0.7794, 0.4436, 0.755], ["O", 0.586, 0.4809, 0.7999], ["Mg", 0.6559, 0.142, 0.946], ["Mg", 0.3286, 0.0603, 0.7331], ["Mg", 0.5041, 0.7192, 0.7572], ["O", 0.9983, 0.8126, 0.9053], ["Zn", 0.9939, 0.3373, 0.6171], ["Mg", 0.9487, 0.9768, 0.6838], ["Mg", 0.327, 0.5153, 0.6259], ["Zn", 0.3098, 0.6323, 0.8692], ["Mg", 0.6634, 0.6605, 0.9461], ["Mg", 0.9997, 0.3388, 0.9471], ["O", 0.982, 0.0672, 0.7223], ["Mg", 0.3109, 0.7593, 0.7921], ["Mg", 0.1379, 0.7838, 0.8862], ["O", 0.3141, 0.8795, 0.7595], ["Mg", 0.1856, 0.2961, 0.8917], ["N", 0.497, 0.7798, 0.8727], ["Mg", 0.6837, 0.0043, 0.7965], ["O", 0.3859, 0.1212, 0.8071], ["Mg", 0.2195, 0.5455, 0.7338], ["O", 0.8914, 0.6569, 0.8449], ["O", 0.6861, 0.5415, 0.6498], ["N", 0.4812, 0.0636, 0.8658], ["Mg", 0.3207, 0.0619, 0.8872], ["O", 0.6241, 0.9787, 0.9215], ["O", 0.8253, 0.6621, 0.6047], ["Mg", 0.5828, 0.6527, 0.7137], ["Mg", 0.6596, 0.665, 0.6233], ["N", 0.8447, 0.1578, 0.6096], ["Mg", 0.4631, 0.0402, 0.7802], ["O", 0.3275, 0.4412, 0.6639], ["Mg", 0.5597, 0.9414, 0.8455], ["O", 0.7193, 0.3499, 0.8232], ["Mg", 0.9733, 0.245, 0.7255], ["Mg", 0.6571, 0.8778, 0.6693], ["Mg", 0.4183, 0.4701, 0.7829], ["O", 0.997, 0.5023, 0.9616], ["N", 0.7004, 0.8759, 0.7699], ["Zn", 0.8343, 0.3787, 0.7859], ["O", 0.5071, 0.7151, 0.6505], ["O", 0.1589, 0.7776, 0.8103], ["O", 0.4902, 0.2072, 0.7555], ["Zn", 0.3415, 0.0002, 0.6145], ["O", 0.6677, 0.3187, 0.9612], ["N", 0.0992, 0.6201, 0.7138], ["O", 0.3253, 0.4486, 0.8694], ["Mg", 0.1736, 0.1639, 0.9408], ["O", 0.1721, 0.0361, 0.7571], ["Mg", 0.8283, 0.7046, 0.6714], ["O", 0.1721, 0.337, 0.6082], ["O", 0.4879, 0.4926, 0.6077], ["Zn", 0.4954, 0.8249, 0.6195], ["O", 0.8492, 0.4943, 0.9088], ["Zn", 0.4837, 0.3245, 0.9529], ["O", 0.1676, 0.8325, 0.6054], ["Mg", 0.5198, 0.5532, 0.8809], ["O", 0.0004, 0.3073, 0.6886], ["Zn", 0.9936, 0.8166, 0.6215], ["Zn", 0.3204, 0.8073, 0.7175], ["Mg", 0.836, 0.2658, 0.831], ["N", 0.3253, 0.151, 0.9607], ["O", 0.1861, 0.5723, 0.6539], ["O", 0.8327, 0.6639, 0.9621], ["N", 0.1583, 0.337, 0.9318], ["N", 0.1267, 0.608, 0.8694], ["O", 0.1319, 0.3493, 0.7489], ["O", 0.493, 0.9988, 0.9651], ["O", 0.4741, 0.9148, 0.809], ["Mg", 0.3833, 0.3706, 0.8397], ["O", 0.6651, 0.8236, 0.6035], ["Mg", 0.149, 0.4097, 0.7881], ["Zn", 0.9788, 0.89, 0.7343], ["O", 0.671, 0.329, 0.6079], ["Mg", 0.3345, 0.5028, 0.945], ["Mg", 0.1257, 0.8494, 0.7749], ["Mg", 0.5131, 0.8437, 0.9503], ["Mg", 0.6677, 0.837, 0.8967], ["Mg", 0.671, 0.3871, 0.6761], ["O", 0.324, 0.163, 0.6062], ["Zn", 0.0887, 0.1735, 0.8279], ["Mg", 0.04, 0.6007, 0.8321], ["O", 0.8236, 0.2787, 0.8703], ["Mg", 0.854, 0.1164, 0.8723], ["O", 0.3221, 0.2306, 0.7145], ["N", 0.5062, 0.9973, 0.609], ["O", 0.0299, 0.9847, 0.8081], ["Mg", 0.3497, 0.6293, 0.6769], ["O", 0.2129, 0.1367, 0.903], ["Mg", 0.1675, 0.6725, 0.947], ["Zn", 0.5008, 0.4603, 0.6678], ["O", 0.4743, 0.2467, 0.6593], ["N", 0.4109, 0.6881, 0.7176], ["Mg", 0.712, 0.5812, 0.7676], ["Mg", 0.033, 0.9935, 0.8871], ["O", 0.972, 0.8211, 0.6984], ["O", 0.6235, 0.2492, 0.7044], ["O", 0.046, 0.1656, 0.8638], ["O", 0.8231, 0.8677, 0.652], ["O", 0.7611, 0.0624, 0.834], ["Mg", 0.6275, 0.2676, 0.8619], ["O", 0.5603, 0.4176, 0.8589], ["O", 0.6227, 0.5097, 0.7001], ["Mg", 0.7647, 0.9701, 0.7326], ["O", 0.8355, 0.1698, 0.9609], ["Mg", 0.5171, 0.3537, 0.7264], ["O", 0.1471, 0.8226, 0.9631], ["Mg", 0.6794, 0.1596, 0.6267], ["Mg", 0.6758, 0.2313, 0.7418], ["Mg", 0.8264, 0.0041, 0.9406], ["O", 0.9988, 0.6984, 0.6518], ["Mg", 0.2924, 0.1341, 0.6799], ["O", 0.9955, 0.4206, 0.8077], ["Mg", 0.8364, 0.9774, 0.6192], ["N", 0.3115, 0.9591, 0.6958], ["N", 0.2479, 0.3116, 0.806], ["Mg", 0.9907, 0.8298, 0.9444], ["N", 0.3348, 0.6717, 0.9595], ["O", 0.8306, 0.3831, 0.6607], ["Mg", 0.7067, 0.5168, 0.8319], ["N", 0.4972, 0.4956, 0.9613], ["O", 0.68, 0.837, 0.9626], ["Zn", 0.9598, 0.4591, 0.884], ["O", 0.7779, 0.1493, 0.7255]]}, "structure_after_r2scan": {"lattice_angstrom": [[9.567, 5.524, 0.0], [-9.567, 5.524, 0.0], [0.0, 0.0, 49.356]], "sites_fractional": [["Ga", 0.9988, 0.5035, 0.568], ["Ga", 0.1671, 0.8345, 0.5672], ["Ga", 0.0013, 0.9992, 0.5674], ["Ga", 0.1681, 0.3376, 0.5693], ["Ga", 0.3325, 0.669, 0.5675], ["Ga", 0.3334, 0.1694, 0.5676], ["Ga", 0.4988, 0.5013, 0.5695], ["Ga", 0.6662, 0.833, 0.5666], ["Ga", 0.5052, 0.002, 0.5703], ["Ga", 0.6693, 0.3329, 0.5698], ["Ga", 0.8317, 0.6669, 0.5678], ["Ga", 0.8351, 0.1663, 0.5712], ["N", 0.1654, 0.668, 0.5548], ["N", 0.3356, 0.0028, 0.5558], ["N", 0.167, 0.1702, 0.5558], ["N", 0.3336, 0.501, 0.5557], ["N", 0.4998, 0.835, 0.5549], ["N", 0.5021, 0.3354, 0.5565], ["N", 0.6643, 0.6644, 0.555], ["N", 0.8354, 0.0012, 0.5553], ["N", 0.6699, 0.1681, 0.5561], ["N", 0.8316, 0.4999, 0.5554], ["N", 0.0002, 0.8332, 0.5549], ["N", 0.0013, 0.3361, 0.5563], ["Ga", 0.1663, 0.6665, 0.5156], ["Ga", 0.3345, 0.0005, 0.5161], ["Ga", 0.1667, 0.1676, 0.516], ["Ga", 0.3335, 0.4999, 0.5161], ["Ga", 0.4999, 0.8342, 0.5158], ["Ga", 0.5012, 0.3342, 0.5164], ["Ga", 0.666, 0.666, 0.5158], ["Ga", 0.8337, 0.0011, 0.516], ["Ga", 0.6674, 0.1668, 0.5167], ["Ga", 0.8328, 0.4995, 0.516], ["Ga", 0.9999, 0.8332, 0.5156], ["Ga", 0.9998, 0.3332, 0.5166], ["N", 0.0, 0.5, 0.5029], ["N", 0.1667, 0.8333, 0.5029], ["N", 0.0, 0.0, 0.5029], ["N", 0.1667, 0.3333, 0.5029], ["N", 0.3333, 0.6667, 0.5029], ["N", 0.3333, 0.1667, 0.5029], ["N", 0.5, 0.5, 0.5029], ["N", 0.6667, 0.8333, 0.5029], ["N", 0.5, 0.0, 0.5029], ["N", 0.6667, 0.3333, 0.5029], ["N", 0.8333, 0.6667, 0.5029], ["N", 0.8333, 0.1667, 0.5029], ["Ga", 0.0, 0.5, 0.4632], ["Ga", 0.1667, 0.8333, 0.4632], ["Ga", 0.0, 0.0, 0.4632], ["Ga", 0.1667, 0.3333, 0.4632], ["Ga", 0.3333, 0.6667, 0.4632], ["Ga", 0.3333, 0.1667, 0.4632], ["Ga", 0.5, 0.5, 0.4632], ["Ga", 0.6667, 0.8333, 0.4632], ["Ga", 0.5, 0.0, 0.4632], ["Ga", 0.6667, 0.3333, 0.4632], ["Ga", 0.8333, 0.6667, 0.4632], ["Ga", 0.8333, 0.1667, 0.4632], ["N", 0.1667, 0.6667, 0.4503], ["N", 0.3333, 1.0, 0.4503], ["N", 0.1667, 0.1667, 0.4503], ["N", 0.3333, 0.5, 0.4503], ["N", 0.5, 0.8333, 0.4503], ["N", 0.5, 0.3333, 0.4503], ["N", 0.6667, 0.6667, 0.4503], ["N", 0.8333, 1.0, 0.4503], ["N", 0.6667, 0.1667, 0.4503], ["N", 0.8333, 0.5, 0.4503], ["N", 0.0, 0.8333, 0.4503], ["N", 1.0, 0.3333, 0.4503], ["Ga", 0.1667, 0.6667, 0.4106], ["Ga", 0.3333, 1.0, 0.4106], ["Ga", 0.1667, 0.1667, 0.4106], ["Ga", 0.3333, 0.5, 0.4106], ["Ga", 0.5, 0.8333, 0.4106], ["Ga", 0.5, 0.3333, 0.4106], ["Ga", 0.6667, 0.6667, 0.4106], ["Ga", 0.8333, 1.0, 0.4106], ["Ga", 0.6667, 0.1667, 0.4106], ["Ga", 0.8333, 0.5, 0.4106], ["Ga", 0.0, 0.8333, 0.4106], ["Ga", 1.0, 0.3333, 0.4106], ["N", 0.0, 0.5, 0.3976], ["N", 0.1667, 0.8333, 0.3976], ["N", 0.0, 0.0, 0.3976], ["N", 0.1667, 0.3333, 0.3976], ["N", 0.3333, 0.6667, 0.3976], ["N", 0.3333, 0.1667, 0.3976], ["N", 0.5, 0.5, 0.3976], ["N", 0.6667, 0.8333, 0.3976], ["N", 0.5, 0.0, 0.3976], ["N", 0.6667, 0.3333, 0.3976], ["N", 0.8333, 0.6667, 0.3976], ["N", 0.8333, 0.1667, 0.3976], ["Ga", 0.0, 0.5, 0.358], ["Ga", 0.1667, 0.8333, 0.358], ["Ga", 0.0, 0.0, 0.358], ["Ga", 0.1667, 0.3333, 0.358], ["Ga", 0.3333, 0.6667, 0.358], ["Ga", 0.3333, 0.1667, 0.358], ["Ga", 0.5, 0.5, 0.358], ["Ga", 0.6667, 0.8333, 0.358], ["Ga", 0.5, 0.0, 0.358], ["Ga", 0.6667, 0.3333, 0.358], ["Ga", 0.8333, 0.6667, 0.358], ["Ga", 0.8333, 0.1667, 0.358], ["N", 0.1667, 0.6667, 0.345], ["N", 0.3333, 1.0, 0.345], ["N", 0.1667, 0.1667, 0.345], ["N", 0.3333, 0.5, 0.345], ["N", 0.5, 0.8333, 0.345], ["N", 0.5, 0.3333, 0.345], ["N", 0.6667, 0.6667, 0.345], ["N", 0.8333, 1.0, 0.345], ["N", 0.6667, 0.1667, 0.345], ["N", 0.8333, 0.5, 0.345], ["N", 0.0, 0.8333, 0.345], ["N", 1.0, 0.3333, 0.345], ["H", 0.3333, 1.0, 0.3244], ["H", 0.1667, 0.1667, 0.3244], ["H", 0.3333, 0.5, 0.3244], ["H", 0.5, 0.8333, 0.3244], ["H", 0.6667, 0.6667, 0.3244], ["H", 0.6667, 0.1667, 0.3244], ["H", 0.8333, 0.5, 0.3244], ["H", 0.0, 0.8333, 0.3244], ["H", 1.0, 0.3333, 0.3244], ["Ga", 0.9994, 0.5005, 0.0014], ["Ga", 0.1613, 0.8291, 0.0002], ["Ga", 0.9975, 0.9993, 0.9973], ["Ga", 0.1689, 0.3328, 0.0054], ["Ga", 0.3304, 0.6678, 0.9965], ["Ga", 0.3315, 0.1607, 0.9982], ["Ga", 0.4993, 0.4981, 0.9982], ["Ga", 0.667, 0.8305, 1.0], ["Ga", 0.4951, 0.9965, 0.0025], ["Ga", 0.6645, 0.3296, 0.9993], ["Ga", 0.8318, 0.6659, 0.0002], ["Ga", 0.8307, 0.1622, 1.0], ["N", 0.1654, 0.6654, 0.0133], ["N", 0.3273, 0.9948, 0.0138], ["N", 0.1638, 0.163, 0.0125], ["N", 0.3334, 0.5019, 0.0127], ["N", 0.4993, 0.8297, 0.0129], ["N", 0.499, 0.3299, 0.0126], ["N", 0.6654, 0.6644, 0.0131], ["N", 0.8339, 0.9991, 0.0125], ["N", 0.667, 0.1658, 0.013], ["N", 0.8303, 0.4974, 0.0128], ["N", 0.9973, 0.8347, 0.0125], ["N", 0.9986, 0.3305, 0.0127], ["Ga", 0.1678, 0.6674, 0.0524], ["Ga", 0.3321, 0.9994, 0.0528], ["Ga", 0.1663, 0.1644, 0.0526], ["Ga", 0.3353, 0.5024, 0.0526], ["Ga", 0.4997, 0.832, 0.0523], ["Ga", 0.4999, 0.333, 0.0519], ["Ga", 0.6664, 0.6662, 0.0523], ["Ga", 0.8336, 0.9994, 0.0522], ["Ga", 0.6667, 0.1671, 0.0526], ["Ga", 0.8321, 0.4997, 0.0525], ["Ga", 0.9997, 0.8338, 0.0522], ["Ga", 0.9989, 0.3329, 0.0532], ["N", 0.0, 0.5, 0.0656], ["N", 0.1667, 0.8333, 0.0656], ["N", 0.0, 0.0, 0.0656], ["N", 0.1667, 0.3333, 0.0656], ["N", 0.3333, 0.6667, 0.0656], ["N", 0.3333, 0.1667, 0.0656], ["N", 0.5, 0.5, 0.0656], ["N", 0.6667, 0.8333, 0.0656], ["N", 0.5, 0.0, 0.0656], ["N", 0.6667, 0.3333, 0.0656], ["N", 0.8333, 0.6667, 0.0656], ["N", 0.8333, 0.1667, 0.0656], ["Ga", 0.0, 0.5, 0.1052], ["Ga", 0.1667, 0.8333, 0.1052], ["Ga", 0.0, 0.0, 0.1052], ["Ga", 0.1667, 0.3333, 0.1052], ["Ga", 0.3333, 0.6667, 0.1052], ["Ga", 0.3333, 0.1667, 0.1052], ["Ga", 0.5, 0.5, 0.1052], ["Ga", 0.6667, 0.8333, 0.1052], ["Ga", 0.5, 0.0, 0.1052], ["Ga", 0.6667, 0.3333, 0.1052], ["Ga", 0.8333, 0.6667, 0.1052], ["Ga", 0.8333, 0.1667, 0.1052], ["N", 0.1667, 0.6667, 0.1182], ["N", 0.3333, 1.0, 0.1182], ["N", 0.1667, 0.1667, 0.1182], ["N", 0.3333, 0.5, 0.1182], ["N", 0.5, 0.8333, 0.1182], ["N", 0.5, 0.3333, 0.1182], ["N", 0.6667, 0.6667, 0.1182], ["N", 0.8333, 1.0, 0.1182], ["N", 0.6667, 0.1667, 0.1182], ["N", 0.8333, 0.5, 0.1182], ["N", 0.0, 0.8333, 0.1182], ["N", 1.0, 0.3333, 0.1182], ["Ga", 0.1667, 0.6667, 0.1579], ["Ga", 0.3333, 1.0, 0.1579], ["Ga", 0.1667, 0.1667, 0.1579], ["Ga", 0.3333, 0.5, 0.1579], ["Ga", 0.5, 0.8333, 0.1579], ["Ga", 0.5, 0.3333, 0.1579], ["Ga", 0.6667, 0.6667, 0.1579], ["Ga", 0.8333, 1.0, 0.1579], ["Ga", 0.6667, 0.1667, 0.1579], ["Ga", 0.8333, 0.5, 0.1579], ["Ga", 0.0, 0.8333, 0.1579], ["Ga", 1.0, 0.3333, 0.1579], ["N", 0.0, 0.5, 0.1708], ["N", 0.1667, 0.8333, 0.1708], ["N", 0.0, 0.0, 0.1708], ["N", 0.1667, 0.3333, 0.1708], ["N", 0.3333, 0.6667, 0.1708], ["N", 0.3333, 0.1667, 0.1708], ["N", 0.5, 0.5, 0.1708], ["N", 0.6667, 0.8333, 0.1708], ["N", 0.5, 0.0, 0.1708], ["N", 0.6667, 0.3333, 0.1708], ["N", 0.8333, 0.6667, 0.1708], ["N", 0.8333, 0.1667, 0.1708], ["Ga", 0.0, 0.5, 0.2105], ["Ga", 0.1667, 0.8333, 0.2105], ["Ga", 0.0, 0.0, 0.2105], ["Ga", 0.1667, 0.3333, 0.2105], ["Ga", 0.3333, 0.6667, 0.2105], ["Ga", 0.3333, 0.1667, 0.2105], ["Ga", 0.5, 0.5, 0.2105], ["Ga", 0.6667, 0.8333, 0.2105], ["Ga", 0.5, 0.0, 0.2105], ["Ga", 0.6667, 0.3333, 0.2105], ["Ga", 0.8333, 0.6667, 0.2105], ["Ga", 0.8333, 0.1667, 0.2105], ["N", 0.1667, 0.6667, 0.2235], ["N", 0.3333, 1.0, 0.2235], ["N", 0.1667, 0.1667, 0.2235], ["N", 0.3333, 0.5, 0.2235], ["N", 0.5, 0.8333, 0.2235], ["N", 0.5, 0.3333, 0.2235], ["N", 0.6667, 0.6667, 0.2235], ["N", 0.8333, 1.0, 0.2235], ["N", 0.6667, 0.1667, 0.2235], ["N", 0.8333, 0.5, 0.2235], ["N", 0.0, 0.8333, 0.2235], ["N", 1.0, 0.3333, 0.2235], ["H", 0.3333, 1.0, 0.2441], ["H", 0.1667, 0.1667, 0.2441], ["H", 0.3333, 0.5, 0.2441], ["H", 0.5, 0.8333, 0.2441], ["H", 0.6667, 0.6667, 0.2441], ["H", 0.6667, 0.1667, 0.2441], ["H", 0.8333, 0.5, 0.2441], ["H", 0.0, 0.8333, 0.2441], ["H", 1.0, 0.3333, 0.2441], ["O", 0.7343, 0.862, 0.7035], ["O", 0.6593, 0.0708, 0.6648], ["O", 0.9955, 0.5114, 0.606], ["Mg", 0.8329, 0.5124, 0.6275], ["N", 0.9306, 0.7628, 0.7635], ["O", 0.32, 0.9151, 0.9113], ["O", 0.1284, 0.1281, 0.6624], ["Mg", 0.1564, 0.6715, 0.6244], ["Zn", 0.8794, 0.8947, 0.7836], ["Mg", 0.03, 0.5073, 0.6779], ["Zn", 0.0437, 0.8596, 0.8328], ["O", 0.3215, 0.6686, 0.6045], ["O", 0.5505, 0.5658, 0.751], ["Mg", 0.5805, 0.3072, 0.7957], ["Mg", 0.3206, 0.9751, 0.9481], ["Mg", 0.1814, 0.2098, 0.7388], ["O", 0.3372, 0.6151, 0.7789], ["O", 0.1901, 0.9577, 0.8598], ["Mg", 0.9468, 0.6226, 0.7368], ["Zn", 0.5047, 0.3335, 0.6218], ["O", 0.8716, 0.0012, 0.9002], ["Mg", 0.8328, 0.4997, 0.9468], ["Mg", 0.354, 0.9951, 0.8348], ["Mg", 0.1231, 0.7986, 0.6874], ["Mg", 0.5126, 0.0995, 0.6813], ["Mg", 0.16, 0.1657, 0.6224], ["O", 0.9942, 0.0027, 0.9591], ["Mg", 0.2429, 0.1415, 0.7932], ["Mg", 0.7944, 0.2324, 0.6869], ["Zn", 0.1534, 0.3072, 0.6738], ["O", 0.6944, 0.19, 0.7812], ["Mg", 0.4927, 0.9408, 0.8946], ["N", 0.6961, 0.6639, 0.9065], ["O", 0.0108, 0.9958, 0.6054], ["Mg", 0.8661, 0.6664, 0.8921], ["O", 0.788, 0.4608, 0.7564], ["O", 0.5953, 0.4978, 0.8028], ["Mg", 0.6557, 0.1409, 0.9473], ["Mg", 0.3417, 0.0774, 0.7341], ["Mg", 0.5168, 0.7388, 0.7577], ["O", 0.0241, 0.8394, 0.9051], ["Zn", 0.9937, 0.3425, 0.6175], ["Mg", 0.9501, 0.9862, 0.6849], ["Mg", 0.3264, 0.5212, 0.6264], ["Zn", 0.342, 0.6489, 0.8686], ["Mg", 0.6677, 0.6609, 0.946], ["Mg", 0.9984, 0.3345, 0.9482], ["O", 0.9932, 0.0846, 0.7229], ["Mg", 0.3277, 0.7788, 0.7926], ["Mg", 0.1607, 0.7994, 0.8866], ["O", 0.3306, 0.8992, 0.7596], ["Mg", 0.2026, 0.3119, 0.8916], ["N", 0.5255, 0.8027, 0.8716], ["Mg", 0.7029, 0.0276, 0.7965], ["O", 0.4033, 0.1407, 0.8078], ["Mg", 0.228, 0.5643, 0.7349], ["O", 0.9129, 0.6725, 0.8473], ["O", 0.69, 0.5494, 0.65], ["N", 0.5013, 0.0781, 0.8656], ["Mg", 0.3406, 0.0778, 0.8874], ["O", 0.6356, 0.987, 0.9227], ["O", 0.8285, 0.6696, 0.6049], ["Mg", 0.5955, 0.6709, 0.7145], ["Mg", 0.6603, 0.6714, 0.6239], ["N", 0.8455, 0.1625, 0.6095], ["Mg", 0.479, 0.0594, 0.7806], ["O", 0.3326, 0.4501, 0.6642], ["Mg", 0.5807, 0.9613, 0.845], ["O", 0.7416, 0.3694, 0.823], ["Mg", 0.9844, 0.2636, 0.7259], ["Mg", 0.6605, 0.8899, 0.67], ["Mg", 0.4322, 0.4905, 0.7839], ["O", 0.9919, 0.4912, 0.964], ["N", 0.7152, 0.8931, 0.7704], ["Zn", 0.8495, 0.3946, 0.7865], ["O", 0.5129, 0.7256, 0.651], ["O", 0.1744, 0.7955, 0.8101], ["O", 0.502, 0.2273, 0.7562], ["Zn", 0.3433, 0.0065, 0.6148], ["O", 0.6709, 0.3227, 0.9602], ["N", 0.1042, 0.6323, 0.7141], ["O", 0.3536, 0.4615, 0.8704], ["Mg", 0.1747, 0.1654, 0.9404], ["O", 0.1841, 0.052, 0.7577], ["Mg", 0.8346, 0.7135, 0.6717], ["O", 0.1731, 0.3422, 0.6082], ["O", 0.4896, 0.499, 0.6077], ["Zn", 0.4972, 0.8309, 0.6201], ["O", 0.9419, 0.5571, 0.9137], ["Zn", 0.4805, 0.3226, 0.9527], ["O", 0.1691, 0.8384, 0.6054], ["Mg", 0.5388, 0.5279, 0.8854], ["O", 0.0067, 0.3198, 0.6885], ["Zn", 0.9965, 0.8246, 0.6222], ["Zn", 0.3373, 0.8268, 0.7172], ["Mg", 0.8648, 0.2928, 0.8325], ["N", 0.3237, 0.1481, 0.9607], ["O", 0.1922, 0.5809, 0.6541], ["O", 0.8356, 0.6655, 0.9625], ["N", 0.1578, 0.3382, 0.9317], ["N", 0.1598, 0.6292, 0.868], ["O", 0.1429, 0.3668, 0.7494], ["O", 0.4916, 0.9966, 0.9655], ["O", 0.4923, 0.9338, 0.8089], ["Mg", 0.4113, 0.3911, 0.8385], ["O", 0.6672, 0.8291, 0.6036], ["Mg", 0.1633, 0.4258, 0.7888], ["Zn", 0.9874, 0.9071, 0.7354], ["O", 0.6724, 0.3347, 0.6079], ["Mg", 0.3288, 0.5022, 0.9462], ["Mg", 0.1391, 0.8641, 0.7748], ["Mg", 0.5094, 0.8422, 0.9494], ["Mg", 0.6877, 0.8319, 0.894], ["Mg", 0.68, 0.4016, 0.6767], ["O", 0.3266, 0.1699, 0.6064], ["Zn", 0.1094, 0.1954, 0.8288], ["Mg", 0.064, 0.6204, 0.8322], ["O", 0.8456, 0.3026, 0.8723], ["Mg", 0.8673, 0.1302, 0.873], ["O", 0.3328, 0.2485, 0.7149], ["N", 0.5077, 0.0025, 0.609], ["O", 0.0456, 0.0022, 0.8093], ["Mg", 0.3556, 0.6385, 0.6773], ["O", 0.234, 0.1564, 0.9028], ["Mg", 0.1447, 0.6557, 0.9451], ["Zn", 0.5048, 0.4679, 0.669], ["O", 0.4794, 0.2593, 0.6599], ["N", 0.4203, 0.7023, 0.7179], ["Mg", 0.7254, 0.6012, 0.7695], ["Mg", 0.0531, 0.0121, 0.8866], ["O", 0.9748, 0.8311, 0.6995], ["O", 0.6317, 0.2645, 0.7048], ["O", 0.0604, 0.1839, 0.8645], ["O", 0.8266, 0.8761, 0.6526], ["O", 0.7821, 0.0883, 0.8339], ["Mg", 0.6462, 0.2776, 0.861], ["O", 0.5802, 0.4186, 0.8598], ["O", 0.6332, 0.5273, 0.7004], ["Mg", 0.7781, 0.9902, 0.7335], ["O", 0.8352, 0.1677, 0.9618], ["Mg", 0.5274, 0.3728, 0.7274], ["O", 0.1454, 0.818, 0.9625], ["Mg", 0.6805, 0.1648, 0.6267], ["Mg", 0.6883, 0.2516, 0.7423], ["Mg", 0.8218, 0.0031, 0.9399], ["O", 0.0059, 0.7099, 0.6524], ["Mg", 0.2975, 0.1469, 0.6808], ["O", 0.014, 0.4409, 0.808], ["Mg", 0.8379, 0.9829, 0.6197], ["N", 0.3185, 0.9743, 0.6965], ["N", 0.2646, 0.3287, 0.8062], ["Mg", 0.9928, 0.8327, 0.944], ["N", 0.3253, 0.672, 0.9585], ["O", 0.8373, 0.3955, 0.6608], ["Mg", 0.7276, 0.5335, 0.8336], ["N", 0.4962, 0.4966, 0.9604], ["O", 0.6759, 0.8331, 0.9623], ["Zn", 0.0003, 0.4774, 0.8841], ["O", 0.7887, 0.1675, 0.726]]}, "definitions": "The barrier for holes is the channel's valence edge less the insulator's, and that for electrons is the insulator's conduction edge less the channel's. By our own rule, the glass's valence edge passes over one filled level for every 20 anions, which in oxides usually puts it 0.2 to 0.7 eV under the highest, and with nitrogen can put it further. Its conduction edge passes over up to as many empty levels that are spread over fewer than ten atoms.", "notes_on_the_results": {"known_limit": "Against 12 measured cases on GaN and SiC, ten of this method's conduction edges were within about 0.8 eV, as often high as low. MgO's was about 3 eV too low, and that of an oxide of Al and Ti 1.5 eV too high. So a change in the barrier for electrons between insulators was no better than predicting none. "}, "run_times": ["r²SCAN and HSE06 on the channel's crystal (4 atoms): 11 s on 16 vCPUs (Intel Xeon).", "melt, quench and vibrations of the glass with PET-MAD, 6 runs (143 atoms): 3,394 to 4,141 s each on 4 vCPUs (AMD EPYC).", "r²SCAN relaxation of the glass in the DFT code, 6 runs (143 atoms): 198 to 308 s each on 16 vCPUs (AMD EPYC, Intel Xeon).", "levels of the glass in the DFT code, once with HSE06 and twice with dielectric-dependent PBE0, 6 runs (143 atoms): 400 to 1,102 s each on 16 vCPUs (AMD EPYC, Intel Xeon).", "melt and quench of the insulator on the channel with PET-MAD, 10 runs (327 atoms): 713 to 2,535 s each on 16 vCPUs (AMD EPYC, Intel Xeon).", "r²SCAN relaxation of the stack in the DFT code, 10 runs (417 atoms): 331 to 1,284 s each on 16 vCPUs (AMD EPYC, Intel Xeon)."]}